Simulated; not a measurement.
{"formula": "PrNiO3", "space_group": "R-3c", "property": "magnetic moments under pressure", "method": {"name": "r²SCAN+U (U = 2.4 eV on Ni), from cells of slightly less and more volume with the shape and atoms relaxed, at 0 K", "program": "our DFT code", "known_error": "In our tests of r²SCAN on three strongly magnetic metals, the net moment's fall with pressure was within 12% of the measured one in two of them, but three times too small in YFe₂, and in 29 crystals whose d ln m/d ln V was 1 or more, another meta-GGA found no magnetic order in half, and typically differed by a factor of two in the rest; none of those tests used our PAW files with 4f in the core."}, "notes": ["The remaining notes are on the crystal's structure and ground state.", "Pr is calculated as trivalent, with its 4f electrons held in the core, so their moment and levels are left out. Its PAW file is pslibrary's, regenerated with an added f projector that was set by agreement with VASP.", "r²SCAN+U can choose the wrong magnetic order, or give one to a crystal that really has none."], "caution": "The crystal's structure or ground state is in some doubt; see the notes after the results.", "structure": {"cell": {"a": 5.477, "c": 12.936}, "sites": [["Pr", "6a", 0, 0, 0.25], ["Ni", "6b", 0, 0, 0], ["O", "18e", 0.4394, 0, 0.25]], "relaxed_in": "r²SCAN+U (U = 2.4 eV on Ni)", "starting_structure": "a calculated one from the Materials Project"}, "values": {"log_moment_slope_with_log_volume": 1.4, "hydrostatic_bulk_modulus_GPa": 181}, "ground_state": {"method": "r²SCAN+U", "program": "our DFT code", "energy_above_hull_meV_per_atom": 0, "magnetic_order_without_4f_moments": "ferromagnetic"}, "notes_on_the_results": {"notes": ["With 2% less and more volume (steps of 0.02 in ln V), and the shape and atoms relaxed, in the same magnetic order, the pressure changes by +3.79 and −3.44 GPa, which is a bulk modulus of 181 GPa. Each 1% of volume changes a by 0.34% and c by 0.32%.", "The integral of the spin density's size, which is 0.31 μB per atom, changes by −2.73% when squeezed and by +2.86% when stretched, so d ln m/d ln V is 1.40. The net moment doesn't change.", "The remaining notes are on the crystal's structure and ground state.", "The Ni ions lie on a symmetry axis and, by a rough count from the net moment, may have their d level partly filled, and no run started from a Jahn–Teller distortion that alternates from ion to ion. So r²SCAN+U could have missed a gap that needs such a distortion, or an order of the orbitals or charges.", "The crystal comes out as a metal with its U, which suits insulators: a U favours moments, and an order of charges or orbitals that would open a gap can be missed."]}, "run_times": {"this_property": ["Our DFT code, r²SCAN+U relaxation in a fixed cell, 5 runs (10 atoms, 9×9×9 k-mesh, spin-polarised): from 10 s (1 step) to 20 s (3 steps) on 16 vCPUs (AMD EPYC), summing to 67 s."]}}